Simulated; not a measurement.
{"formula": "Ag4InF7", "space_group": "P-1", "property": "phonon spectrum", "method": {"name": "harmonic phonons by finite displacements in r²SCAN", "program": "Our DFT code for the forces and phonopy 4.13 for the interpolation, with our own scripts for the force constants and sums", "known_error": "In our tests of r²SCAN, 11 of 136 crystals with a measured structure had an imaginary mode, and in 7 crystals whose lowest mode was at 20i to 73i cm⁻¹, VASP's lay within 9 cm⁻¹ of it."}, "notes": ["The force constants are from frozen waves at 8 distinct wavevectors, on a superlattice that is at least 8 Å across.", "The LO–TO splitting is from Born charges and ε∞ found by perturbation theory in our DFT code with r²SCAN.", "The optical frequencies at Γ are without the shift of the longitudinal modes.", "The zone's boundary is listed only where a wave doubles the cell.", "The dispersion's lines are in the reciprocal axes of the conventional cell, and run from Γ up to the wave that doubles the primitive cell. A point with * is interpolated, which is least sure for the lowest branches, and can make a real mode imaginary. At ζ = 0 the longitudinal modes have their shift for that direction. On a superlattice under 10 Å across, a low mode with * can be off by half or more, as one was in our test of HfVGe.", "A negative frequency is an imaginary one.", "Wavevectors q are in the reciprocal axes of the conventional cell.", "The remaining notes are on the crystal's structure and ground state.", "r²SCAN puts Cu's and Ag's filled d levels too high, so such a compound's gap is typically 1 to 2 eV too narrow, and can close."], "caution": "Some of these results are doubtful; see the notes after them.", "values": {"has_imaginary_modes": true, "most_imaginary_frequency_cm-1": -29, "most_imaginary_at": "q = (1/2, 0, 1/2)", "highest_frequency_cm-1": 585, "optical_frequencies_at_gamma_cm-1": [38, 39, 50, 52, 64, 69, 70, 74, 83, 101, 103, 105, 112, 119, 121, 135, 143, 144, 161, 166, 178, 183, 198, 209, 264, 266, 338, 354, 357, 425, 460, 468, 561], "highest_longitudinal_frequency_at_gamma_cm-1": 581, "frequencies_at_zone_boundary_cm-1": {"q = (1/2, 0, 1/2)": [-29, -8, 36, 45, 56, 60, 63, 70, 71, 74, 85, 93, 98, 110, 116, 124, 124, 141, 145, 156, 158, 182, 195, 197, 223, 233, 253, 287, 298, 352, 354, 384, 407, 433, 448, 579], "q = (1/2, 0, 0)": [-23, 29, 32, 49, 49, 52, 56, 68, 72, 75, 82, 86, 98, 108, 110, 118, 132, 135, 152, 156, 160, 182, 196, 197, 225, 230, 253, 291, 296, 339, 377, 380, 403, 432, 449, 579], "q = (1/2, 1/2, 1/2)": [-22, 17, 41, 44, 47, 54, 58, 62, 67, 80, 90, 96, 100, 107, 115, 117, 124, 140, 153, 157, 162, 165, 200, 218, 218, 233, 248, 280, 303, 351, 352, 384, 408, 434, 449, 580], "q = (0, 1/2, 1/2)": [13, 32, 36, 50, 52, 57, 62, 63, 64, 76, 86, 91, 96, 103, 105, 108, 124, 126, 130, 138, 150, 158, 162, 173, 201, 213, 232, 259, 276, 345, 348, 374, 436, 449, 465, 561], "q = (1/2, 1/2, 0)": [17, 22, 31, 34, 36, 40, 54, 67, 71, 80, 82, 87, 108, 112, 115, 125, 128, 139, 144, 148, 164, 168, 205, 217, 219, 232, 249, 275, 308, 336, 376, 376, 409, 433, 449, 580], "q = (0, 1/2, 0)": [19, 24, 30, 44, 50, 53, 59, 60, 67, 79, 81, 90, 96, 104, 111, 112, 120, 122, 128, 141, 148, 164, 175, 183, 188, 206, 225, 271, 271, 344, 348, 373, 435, 451, 465, 562], "q = (0, 0, 1/2)": [21, 26, 33, 38, 42, 53, 61, 63, 75, 76, 79, 83, 97, 98, 111, 114, 130, 136, 136, 137, 141, 155, 171, 173, 192, 211, 213, 267, 270, 343, 352, 366, 428, 468, 504, 561]}, "dispersion_cm-1": {"(ζ, 0, 0)": {"ζ = 0": [0, 0, 0, 39, 42, 50, 58, 65, 69, 74, 83, 88, 101, 104, 109, 112, 121, 122, 136, 144, 149, 161, 166, 178, 186, 198, 229, 266, 269, 338, 357, 392, 430, 463, 468, 578], "ζ = 1/4*": [-15, 18, 29, 41, 49, 53, 65, 69, 73, 77, 84, 93, 97, 100, 108, 117, 120, 137, 142, 151, 159, 171, 186, 194, 206, 220, 225, 275, 284, 342, 359, 387, 433, 433, 456, 582], "ζ = 1/2": [-23, 29, 32, 49, 49, 52, 56, 68, 72, 75, 82, 86, 98, 108, 110, 118, 132, 135, 152, 156, 160, 182, 196, 197, 225, 230, 253, 291, 296, 339, 377, 380, 403, 432, 449, 579]}, "(0, ζ, 0)": {"ζ = 0": [0, 0, 0, 38, 39, 50, 59, 64, 69, 74, 77, 89, 101, 105, 112, 115, 121, 127, 139, 144, 151, 166, 176, 178, 190, 198, 225, 266, 267, 338, 354, 357, 442, 467, 468, 562], "ζ = 1/4*": [13, 16, 38, 40, 43, 45, 54, 64, 66, 78, 80, 92, 99, 103, 108, 113, 123, 124, 135, 140, 155, 163, 177, 181, 186, 203, 225, 267, 270, 343, 348, 367, 439, 457, 467, 562], "ζ = 1/2": [19, 24, 30, 44, 50, 53, 59, 60, 67, 79, 81, 90, 96, 104, 111, 112, 120, 122, 128, 141, 148, 164, 175, 183, 188, 206, 225, 271, 271, 344, 348, 373, 435, 451, 465, 562]}, "(0, 0, ζ)": {"ζ = 0": [0, 0, 0, 39, 50, 50, 53, 69, 69, 73, 74, 93, 101, 104, 112, 118, 121, 130, 135, 143, 144, 166, 166, 178, 190, 198, 217, 266, 272, 338, 357, 366, 428, 468, 504, 561], "ζ = 1/4*": [11, 18, 33, 38, 45, 48, 55, 62, 74, 74, 79, 90, 99, 99, 114, 116, 124, 133, 135, 140, 144, 159, 169, 179, 188, 205, 215, 266, 271, 340, 355, 366, 428, 468, 504, 561], "ζ = 1/2": [21, 26, 33, 38, 42, 53, 61, 63, 75, 76, 79, 83, 97, 98, 111, 114, 130, 136, 136, 137, 141, 155, 171, 173, 192, 211, 213, 267, 270, 343, 352, 366, 428, 468, 504, 561]}}, "density_of_states": {"bin_width_cm-1": 40, "percent_of_modes": [8, 17, 17, 13, 9, 8, 4, 2, 4, 4, 4, 4, 0, 0, 3], "percent_imaginary": 1.0}, "mean_frequency_cm-1": null, "zero_point_energy_meV_per_atom": null, "vibrational_entropy_J_per_K_mol_atoms": null, "isochoric_heat_capacity_J_per_K_mol_atoms": null}, "structure": {"cell": {"a": 4.141, "b": 5.452, "c": 8.52, "alpha": 90.06, "beta": 97.98, "gamma": 114.43}, "sites": [["Ag", "2i", 0.3044, 0.6512, 0.7035], ["Ag", "2i", 0.52, 0.1956, 0.6236], ["In", "1a", 0, 0, 0], ["F", "1d", 0.5, 0, 0], ["F", "2i", -0.0067, 0.8282, 0.2185], ["F", "2i", 0.2355, 0.3676, 0.1292], ["F", "2i", -0.125, 0.702, 0.5402]], "relaxed_in": "r²SCAN", "starting_structure": "a calculated one from the Alexandria database"}, "ground_state": {"method": "r²SCAN", "program": "our DFT code", "energy_above_hull_meV_per_atom": 48, "magnetic_order": "none"}, "notes_on_the_results": {"notes": ["There are imaginary modes at 3 of the 8 wavevectors that were calculated. The lowest calculated mode is 29i cm⁻¹ at q = (1/2, 0, 1/2). It has 62% of its kinetic energy on F and 38% on Ag. F moves furthest. So the crystal would distort at 0 K, unless zero-point motion prevents it. Heat can make such a structure stable, which harmonic phonons can't show.", "The sums over the modes don't count as values, since they need every mode to be real. With every imaginary mode, which is 1.0% of all, taken as a real one of the same size, the sums over the zone give a mean frequency of 182 cm⁻¹, a zero-point energy of 33.8 meV per atom, and at 298 K an entropy of 37.7 and a heat capacity of 22.8 J/(K·mol of atoms). The lowest gap in the spectrum runs from 308 to 334 cm⁻¹.", "The remaining notes are on the crystal's structure and ground state.", "The crystal's relaxation moved far from the starting structure."]}, "run_times": {"this_property": ["Our DFT code, r²SCAN single point, 178 runs: from 9 s (12 atoms, 320 k-points) to 2.0 min (24 atoms, 160 k-points) on 16 vCPUs, summing to 99 min.", "Our DFT code, r²SCAN DFPT permittivity and Born charges with their ground state (12 atoms, 224 k-points, further k-points of its own for the field's response): 2.9 min on 16 vCPUs (AMD EPYC).", "phonopy, phonon spectrum and thermal properties from given force constants (12 atoms): 5 s on 4 vCPUs (AMD EPYC).", "phonopy, phonon density of states from given force constants (12 atoms): 3 s on 4 vCPUs (AMD EPYC).", "phonopy, phonon dispersion from given force constants (12 atoms): 2 s on 4 vCPUs (AMD EPYC).", "Together these used 27 vCPU-hours."]}}